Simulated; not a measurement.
{"formula": "SrCaPt2Ga2", "space_group": "P-3m1", "property": "orbital make-up of the electronic states", "method": {"name": "r²SCAN, with Löwdin's projections of the states", "program": "our DFT code", "known_error": "In our tests on 61 crystals, our DFT code and VASP agreed within 0.05 eV on a centre and 1 point on a share nine times in ten, but another choice of orbitals often changes a share by 10 to 60% of itself, and typically moves a centre by 0.1 eV, or by 0.3 for an early metal's d and 0.7 for a metal's p."}, "notes": ["Our DFT code projects the states on free atoms' orbitals, made orthogonal by Löwdin's method, and our own script averages over energy, so counts and shares are approximate.", "A shell's centre is the mean energy of the middle 80% of its filled states, over all its element's atoms, and its marks are the means around their 10% and 90% points. Its count includes its share of the bonds, so a formally empty shell has one too.", "Energies are from the Fermi level, and states are counted down to −12 eV, or −17 for Ga 4s and Ga 4p. A shell may have gaps between its marks, so its centre is a mean and needn't be a level. Weight in a distant band can pull a mark far out, and the centre too.", "Densities of states are of both spins, and are converged to about 5%, except beside narrow peaks and in dips. Those at the Fermi level are averaged over about 0.1 eV, so beside a steep edge they take in its tail.", "The rest of the states lies in shells that aren't named, such as most elements' outer s, or in no orbital, as between the atoms. Most metals' empty p shells aren't projected on, so their neighbours' counts and shares take in part of that weight.", "The empty d shells of Sr and Ca are projected on for the shares, and not for the counts.", "The d shells of Sr and Ca are wide enough to take in part of the neighbours' states, so their weight at the Fermi level can be too high.", "These states are calculated without spin–orbit coupling, which would split Pt 5d."], "values": {"filled_shells": {"Pt 5d": {"electrons_per_atom": 9.2, "centre_eV": -3.27, "lower_mark_eV": -4.4, "upper_mark_eV": -2.3}, "Ga 4s": {"electrons_per_atom": 1.5, "centre_eV": -6.51, "lower_mark_eV": -8.1, "upper_mark_eV": -1.6}, "Ga 4p": {"electrons_per_atom": 2.4, "centre_eV": -2.75, "lower_mark_eV": -4.6, "upper_mark_eV": -0.3}}, "states_at_the_fermi_level_per_eV_per_atom": 0.54, "mean_states_per_eV_per_atom_in_ranges_from_the_fermi_level": {"−1.5 to 0 eV": 0.37, "−0.3 to 0 eV": 0.52, "0 to 0.3 eV": 0.54, "0 to 1.5 eV": 0.57}, "shares_at_the_fermi_level_percent": {"Ga 4p": 49, "Pt 5d": 14, "Sr 4d": 13, "Ca 3d": 10, "Ga 4s": 3, "the rest": 10}, "states_at_the_fermi_level_per_eV_per_atom_of_its_element": {"Sr 4d": 0.41, "Ca 3d": 0.34, "Pt 5d": 0.23, "Ga 4s": 0.055, "Ga 4p": 0.79}}, "structure": {"cell": {"a": 4.339, "c": 8.258}, "sites": [["Sr", "1a", 0, 0, 0], ["Ca", "1b", 0, 0, 0.5], ["Pt", "2d", "1/3", "2/3", 0.2721], ["Ga", "2d", "1/3", "2/3", 0.7285]], "relaxed_in": "r²SCAN", "starting_structure": "a calculated one from the Alexandria database"}, "ground_state": {"method": "r²SCAN", "program": "our DFT code", "energy_above_hull_meV_per_atom": 36, "magnetic_order": "none"}, "notes_on_the_results": {"notes": ["Within 1.5 eV of the Fermi level the density of states, per eV and atom and averaged over about 0.1 eV, is highest (0.77) at +1.30 eV. It stays above half of that from −0.62 to +1.48 eV. Within 1.5 eV of the Fermi level it is lowest (0.25) at −1.10 eV."]}, "run_times": {"this_property": ["Our DFT code, r²SCAN single point with density of states, 2 runs (6 atoms, 500 k-points, 2,592-point k-mesh for the density of states): 14 s each on 16 vCPUs (AMD EPYC).", "Of these, the runs added for the analysis of the shells (methods run: r²SCAN) used 3.7 vCPU-minutes.", "Of these, the runs added for the analysis of the Fermi level (methods run: r²SCAN) used 3.7 vCPU-minutes.", "A calculation may also rest on runs that weren't added for it."]}}